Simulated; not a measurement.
{"formula": "C12H36Cl2P4W", "space_group": "I-42m", "property": "effective masses", "method": {"name": "r²SCAN+rVV10 without spin–orbit coupling or phonons, as the bare bands' conductivity masses, averaged over each edge's carriers at 300 K", "program": "The DFT code and BoltzTraP2 26.3.1"}, "notes": ["A carrier's mass is the harmonic mean over directions.", "The distance to the next band is the least at one k-point, among the states within 0.1 eV of the edge.", "A density-of-states mass is that of one band with both spins which would hold as many carriers.", "Spin–orbit coupling on its heavy atoms can change the masses markedly.", "Spin–orbit coupling splits a degenerate valence top, and can make the holes' density-of-states mass lighter.", "The moments are held in their order, which a real crystal may have lost at 300 K. Another order, even of nearly the same energy, can halve or double a heavy mass.", "Coordinates of k are in the reciprocal axes of the conventional cell.", "The remaining notes are on the crystal's structure and ground state.", "Without a U, the gap in r²SCAN+rVV10 of a compound with moments on an open d shell can be several times too narrow.", "With spin–orbit coupling a gap in r²SCAN+rVV10 is usually too narrow, so it needn't be nearer the real one than the gap without.", "The magnetic orders were compared without spin–orbit coupling, which is strong on W, and can change which is lowest.", "r²SCAN+rVV10 can choose the wrong magnetic order, or give one to a crystal that really has none."], "caution": "Some of these results are doubtful; see the notes after them.", "structure": {"cell": {"a": 9.37, "c": 11.925}, "sites": [["W", "2a", 0, 0, 0], ["C", "8i", 0.2295, 0.2295, 0.4159], ["C", "16j", 0.1287, 0.3371, 0.1193], ["P", "8i", 0.1833, 0.1833, 0.0345], ["H", "8i", 0.1508, 0.1508, 0.4436], ["H", "16j", 0.0547, 0.404, 0.0725], ["H", "16j", 0.0739, 0.2977, 0.1938], ["H", "16j", 0.0992, 0.2789, 0.6444], ["H", "16j", 0.1904, 0.3231, 0.8643], ["Cl", "4e", 0, 0, 0.2073]], "relaxed_in": "r²SCAN+rVV10", "starting_structure": "a calculated one from the Materials Project"}, "values": {"electron_mass_mₑ": 5.1, "electron_masses_by_direction_mₑ": {"in the ab plane": 5.7, "along c": 4.1}, "electron_density_of_states_mass_mₑ": 3.7, "effective_density_of_conduction_states_at_300_K_per_cm3": 1.8e+20, "conduction_bottom_at": "zone-boundary point k = (0.5, 0.5, 0)", "distance_to_the_next_conduction_band_of_its_spin_eV": 0.0, "distance_to_the_conduction_bottom_of_the_other_spin_eV": 1.32, "hole_mass_mₑ": 21, "hole_masses_by_direction_mₑ": {"in the ab plane": 23, "along c": 18}, "hole_density_of_states_mass_mₑ": 12, "effective_density_of_valence_states_at_300_K_per_cm3": 1e+21, "valence_top_at": "Γ", "distance_to_the_next_valence_band_of_its_spin_eV": 0.0, "distance_to_the_valence_top_of_the_other_spin_eV": 0.12}, "ground_state": {"method": "r²SCAN+rVV10", "program": "dft", "energy_above_hull_meV_per_atom": 48, "magnetic_order": "ferromagnetic", "kind_of_order_is_decided_in_this_method": false}, "notes_on_the_results": {"notes": ["Two bands of one spin meet at the valence top, to within 5 meV.", "HSE06 puts the valence top in the other spin, so the holes' masses may differ from these.", "The remaining notes are on the crystal's structure and ground state.", "The magnetic order is undecided, since the lowest states are too close to rank with confidence. The spins lie 8.9 Å or more apart and hardly couple, so they would be paramagnetic at all but the lowest temperatures.", "The gap depends on the order: in r²SCAN+rVV10 and on the same k-points, another state, with opposed spins and no net moment, has a gap that is 0.09 eV wider."], "on_the_method": {"known_error": "We have no test on magnets or on crystals of molecules or on bands as narrow as its electrons' and holes', whose masses depend strongly on the functional, and whose real carriers often hop as small polarons."}}, "run_times": {"this_property": ["r²SCAN+rVV10 single point with band energies, 6 runs (55 atoms, 72 k-points, spin-polarised): from 20 s (bands at 1 k-point) to 4.4 min (bands at 320 k-points) on 16 vCPUs (AMD EPYC), summing to 11 min.", "BoltzTraP2, band interpolation and Boltzmann transport (55 atoms, 5 bands, 103 irreducible k-points): 3 s on 4 vCPUs (Intel Xeon).", "Together these used 2.9 vCPU-hours."]}}